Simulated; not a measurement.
{"formula": "C10H15Cl2CrO", "space_group": "P-1", "property": "relaxed structure and formation energy", "method": {"name": "r²SCAN+rVV10", "program": "dft", "known_error": "On molecular and organic crystals with hydrogen in our tests, none with a Hubbard U, it put 14 formation energies 0.1 eV per atom below their measured enthalpies, and made volumes 5% too small, on average. Its competing phases and elements may have used any of our builds. Put on one zero, their energies agreed within 0.13 meV per atom in nine of ten, but about one magnetic run in fifty ended in another state."}, "notes": ["The hull is built from a list of measured and predicted phases of these elements, in the same method. Most of those were relaxed by a learned potential and then loosely by DFT, which in a few left the potential's cell as it was.", "In our tests the cohesive energies of 22 transition metals missed by 0.4 eV per atom on average, and a compound carries its elements' errors in proportion.", "The formation energy leaves out zero-point energy, which matters with so much hydrogen.", "The cohesive energy is relative to free atoms, and not to free molecules.", "An organic compound can lie far above the hull and still keep, since its bonds change only over high barriers.", "The groups are judged by their atoms' distances, and leave out bonds to metals.", "A label such as H1 counts that element's sites, in the structure's order.", "Our list of phases has no other structure of this formula, so none was compared.", "Without a U, the gap in r²SCAN+rVV10 of a compound with moments on an open d shell can be several times too narrow.", "r²SCAN+rVV10 can choose the wrong magnetic order, or give one to a crystal that really has none."], "caution": "Some of these results are doubtful; see the notes after them.", "structure": {"cell": {"a": 6.283, "b": 8.439, "c": 10.81, "alpha": 84.91, "beta": 85.94, "gamma": 87.89}, "sites": [["Cr", "2i", 0.0388, 0.2308, 0.2075], ["H", "2i", 0.2103, 0.0287, 0.5074], ["H", "2i", 0.2191, 0.7815, 0.4563], ["H", "2i", 0.1353, 0.1242, 0.86], ["H", "2i", 0.1873, 0.4179, 0.6986], ["H", "2i", 0.1431, 0.1381, 0.6376], ["H", "2i", 0.1689, 0.586, 0.5215], ["H", "2i", 0.2253, 0.0054, 0.9904], ["H", "2i", 0.2221, 0.4065, 0.8604], ["H", "2i", 0.2405, 0.5571, 0.0218], ["H", "2i", 0.2347, 0.7559, 0.0622], ["H", "2i", 0.4131, 0.0968, 0.5926], ["H", "2i", 0.4335, 0.6501, 0.4981], ["H", "2i", 0.4111, 0.0917, 0.8763], ["H", "2i", 0.4469, 0.4203, 0.7518], ["H", "2i", 0.4792, 0.6632, 0.0136], ["C", "2i", 0.2545, 0.8993, 0.6848], ["C", "2i", 0.2531, 0.0481, 0.6007], ["C", "2i", 0.2618, 0.7427, 0.6519], ["C", "2i", 0.2582, 0.894, 0.8189], ["C", "2i", 0.269, 0.6373, 0.7649], ["C", "2i", 0.2693, 0.6879, 0.525], ["C", "2i", 0.2557, 0.0359, 0.8909], ["C", "2i", 0.2805, 0.4606, 0.7696], ["C", "2i", 0.2831, 0.7322, 0.8664], ["C", "2i", 0.3088, 0.6738, 0.9983], ["O", "2i", 0.1279, 0.2944, 0.0734], ["Cl", "2i", 0.2038, 0.365, 0.3383], ["Cl", "2i", 0.2173, 0.0009, 0.2512]], "relaxed_in": "r²SCAN+rVV10", "before_relaxation": {"source": "a measured one from the Crystallography Open Database", "space_group": "P-1", "cell": {"a": 6.39, "b": 8.599, "c": 11.02, "alpha": 85.29, "beta": 86.5, "gamma": 89.57}, "sites": [["Cr", "2i", 0.0472, 0.2295, 0.2098], ["H", "2i", 0.1648, 0.0297, 0.533], ["H", "2i", 0.17, 0.7588, 0.4755], ["H", "2i", 0.1717, 0.1169, 0.8514], ["H", "2i", 0.1804, 0.4321, 0.705], ["H", "2i", 0.1911, 0.1298, 0.6455], ["H", "2i", 0.2019, 0.5849, 0.5308], ["H", "2i", 0.2043, 0.0066, 0.9711], ["H", "2i", 0.2095, 0.4243, 0.8471], ["H", "2i", 0.233, 0.5789, 0.0106], ["H", "2i", 0.234, 0.7543, 0.0448], ["H", "2i", 0.3918, 0.0692, 0.5717], ["H", "2i", 0.3991, 0.6924, 0.4926], ["H", "2i", 0.4011, 0.0705, 0.888], ["H", "2i", 0.4084, 0.435, 0.7537], ["H", "2i", 0.4471, 0.6715, 0.0058], ["C", "2i", 0.2475, 0.8988, 0.6847], ["C", "2i", 0.249, 0.0446, 0.6014], ["C", "2i", 0.2487, 0.7455, 0.6527], ["C", "2i", 0.2513, 0.894, 0.8155], ["C", "2i", 0.2547, 0.6428, 0.7632], ["C", "2i", 0.2555, 0.6905, 0.5268], ["C", "2i", 0.2577, 0.0345, 0.8879], ["C", "2i", 0.2641, 0.4681, 0.7676], ["C", "2i", 0.2713, 0.7351, 0.8619], ["C", "2i", 0.2987, 0.6801, 0.9922], ["O", "2i", 0.1367, 0.2922, 0.0777], ["Cl", "2i", 0.2149, 0.3641, 0.3384], ["Cl", "2i", 0.2164, 0.0026, 0.2487]]}}, "values": {"formation_energy_eV_per_atom": -0.302, "energy_above_hull_meV_per_atom": 129, "cohesive_energy_eV_per_atom": 4.49, "band_gap_eV": 1.43, "gap_is_direct": true, "least_direct_gap_eV": 1.43, "density_g_per_cm3": 1.6, "volume_Å3_per_atom": 9.81, "magnetic_order": "ferromagnetic", "kind_of_order_is_decided_in_this_method": false, "net_moment_μB_per_formula_unit": 1.0, "covalent_groups_of_non_metals_per_formula_unit": {"C10H15": 1}, "dimensions_of_bonding": 0, "is_polar": false, "nearest_neighbours_Å": {"H–C": 1.09, "C–C": 1.4, "Cr–O": 1.57, "Cr–Cl": 2.22}, "neighbours": {"Cr": "1 O at 1.57 Å, 5 C at 2.21 to 2.36 Å and 2 Cl at 2.22 and 2.24 Å", "H1, H2, H3, H4, H5, H6, H7, H8, H9, H10, H11, H12, H13, H14 and H15": "1 C at 1.09 to 1.10 Å", "C1, C3, C4, C5 and C9": "3 C at 1.40 to 1.49 Å and 1 Cr at 2.21 to 2.36 Å", "C2, C6, C7, C8 and C10": "3 H at 1.09 to 1.10 Å and 1 C at 1.48 to 1.49 Å", "O": "1 Cr at 1.57 Å", "Cl1 and Cl2": "1 Cr at 2.22 to 2.24 Å"}, "lowest_mixture_of_other_formulas": [{"formula": "CH4", "space_group": "I-43m", "share_of_atoms": 0.603, "formation_energy_eV_per_atom": -0.258, "structure_is_from": "the Materials Project"}, {"formula": "C", "share_of_atoms": 0.224}, {"formula": "CrCl3", "space_group": "R-3", "share_of_atoms": 0.084, "formation_energy_eV_per_atom": -1.594, "structure_is_from": "the Materials Project"}, {"formula": "CrO(OH)", "space_group": "Pmn2_1", "share_of_atoms": 0.046, "formation_energy_eV_per_atom": -1.982, "structure_is_from": "the Materials Project"}, {"formula": "CrCl3·6H2O", "space_group": "R-3c", "share_of_atoms": 0.042, "formation_energy_eV_per_atom": -1.196, "structure_is_from": "the Materials Project"}], "energy_above_that_mixture_meV_per_atom": 129}, "measured": ["Measured at 223 K: a = 6.390 Å, b = 8.599 Å, c = 11.020 Å, α = 85.29°, β = 86.50° and γ = 89.57° (Journal of the American Chemical Society, 2002; COD 4114677). The relaxed volume is 5.5% smaller. In the measured cell, the relaxed fractional coordinates put every atom but H within 0.13 Å of its measured place, and every H within 0.43 Å. A measured place of H is often rough, above all where it was found with X-rays, which hardly see H and put it too near the atom that it is bonded to."], "notes_on_the_results": {"notes": ["DFT reaches this structure both by itself and after a learned potential has taken the relaxation's first steps. No distortion of lower symmetry was looked for, except any that an order of spins or orbitals brings, so the crystal may be unstable against one.", "The lowest orders that were compared lie within 1 meV per magnetic atom of each other, so in this method the crystal would order only below about 10 K, if at all, unless other pairs of spins couple more strongly.", "Its volume ends 6% smaller than in the measured structure from which it began. The calculation leaves out thermal and zero-point expansion.", "The strongest bonds, judged by their lengths, form separate CrH₁₅C₁₀OCl₂ groups, and the shortest contact between those is H–O at 2.36 Å. Between atoms other than H it is C–O at 3.12 Å.", "The formation energy is relative to antiferromagnetic bcc Cr, H₂ molecules, graphite, O₂ molecules and Cl₂ molecules.", "The magnetic order is undecided, since the lowest states are too close to rank with confidence.", "The gap depends on the order: in r²SCAN+rVV10 and on the same k-points, another state, with opposed spins and no net moment, has a gap that is 0.06 eV wider.", "The band gap is direct, at the zone-boundary point k = (0.5, 0, 0). Both edges of the gap belong to the majority spin. The valence bands are as high at Γ, to within 0.01 eV. Here k is in the reciprocal axes of the conventional cell."]}, "run_times": {"relaxation_and_ground_state": ["The learned potential PET-OMat, first guess at the structure, which DFT may not use (58 atoms): 26 s on 4 vCPUs (AMD EPYC).", "r²SCAN+rVV10 single point, 23 runs: from 5 s (58 atoms, 12 k-points, light settings) to 21 s (116 atoms, 8 k-points, spin-polarised, light settings) on 16 vCPUs, summing to 4.9 min.", "r²SCAN+rVV10 relaxation, 6 runs (58 atoms, spin-polarised): from 14 s (18 k-points, 2 steps) to 68 s (72 k-points, 2 steps) on 16 vCPUs, summing to 4.2 min.", "r²SCAN+rVV10 single point with band energies, 2 runs (58 atoms, 72 k-points, spin-polarised): 44 s (bands at 30 k-points) and 62 s (bands at 75 k-points) on 16 vCPUs (AMD EPYC).", "Together these used 2.9 vCPU-hours."]}}